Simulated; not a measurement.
{"formula": "Sr6N2Te3", "space_group": "I4/mmm", "property": "effective masses", "method": {"name": "r²SCAN+rVV10 without spin–orbit coupling or phonons, as the bare bands' conductivity masses, averaged over each edge's carriers at 300 K", "program": "The DFT code and BoltzTraP2 26.3.1", "known_error": "In our tests against HSE06 with spin–orbit coupling, r²SCAN's mean masses were 8% off for the electrons of 12 semiconductors and 13% off for the holes of nine, which were mostly too light."}, "notes": ["A carrier's mass is the harmonic mean over directions.", "The distance to the next band is the least at one k-point, among the states within 0.1 eV of the edge.", "Spin–orbit coupling on its heavy atoms can change the masses markedly.", "Spin–orbit coupling splits a degenerate valence top, and can make the holes' density-of-states mass lighter.", "Coordinates of k are in the reciprocal axes of the conventional cell.", "The remaining notes are on the crystal's structure and ground state.", "Without spin–orbit coupling, a narrow gap in r²SCAN+rVV10 of a compound of Sb, Te, Hg or Tl can be too wide as well as too narrow."], "caution": "Some of these results are doubtful; see the notes after them.", "values": {"electron_mass_mₑ": 0.9, "electron_masses_by_direction_mₑ": {"in the ab plane": 0.66, "along c": 3.1}, "electron_density_of_states_mass_mₑ": 1.1, "effective_density_of_conduction_states_at_300_K_per_cm3": 2.8e+19, "conduction_bottom_at": "Γ", "distance_to_the_next_conduction_band_eV": 0.05, "hole_mass_mₑ": 1.2, "hole_masses_by_direction_mₑ": {"in the ab plane": 0.95, "along c": 3.4}, "hole_density_of_states_mass_mₑ": 4.3, "effective_density_of_valence_states_at_300_K_per_cm3": 2.2e+20, "valence_top_at": "Γ", "distance_to_the_next_valence_band_eV": 0.0}, "structure": {"cell": {"a": 5.017, "c": 26.652}, "sites": [["Sr", "4e", 0, 0, 0.3079], ["Sr", "8g", 0, 0.5, 0.0852], ["N", "4e", 0, 0, 0.3957], ["Te", "2a", 0, 0, 0], ["Te", "4e", 0, 0, 0.179]], "relaxed_in": "r²SCAN+rVV10", "starting_structure": "a calculated one from the Alexandria database"}, "ground_state": {"method": "r²SCAN+rVV10", "program": "dft", "energy_above_hull_meV_per_atom": 70, "magnetic_order": "none"}, "notes_on_the_results": {"notes": ["Two bands meet at the valence top.", "With spin–orbit coupling the valence top is at the zone-boundary point k = (0, 0, 1), so the holes' masses may differ from these.", "The remaining notes are on the crystal's structure and ground state.", "The crystal lies 70 meV per atom above another structure of this formula, one built by analogy with a form of Ca₆N₂Te₃, in space group R-3c."]}, "run_times": {"this_property": ["r²SCAN+rVV10 single point with band energies, 2 runs (11 atoms, 25 k-points): 7 s (bands at 1 k-point) and 13 s (bands at 22 k-points) on 4 vCPUs (AMD EPYC).", "r²SCAN+rVV10 single point with band energies, 5 runs (11 atoms, 25 k-points): from 9 s (bands at 115 k-points) to 18 s (bands at 320 k-points) on 16 vCPUs (AMD EPYC), summing to 66 s.", "BoltzTraP2, band interpolation and Boltzmann transport (11 atoms, 7 bands, 562 irreducible k-points): 11 s on 4 vCPUs (AMD EPYC).", "Together these used 20 vCPU-minutes."]}}